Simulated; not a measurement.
{"material": "Ti₅Si₃ on AlAs(001)", "family": "semiconductors under one contact", "design": {"semiconductor": "AlAs", "face": "(001)", "contact": "Ti5Si3"}, "name": "Ti₅Si₃ on AlAs(001)", "semiconductor": "AlAs", "semiconductor_face": "(001)", "contact": "Ti5Si3", "contact_structure": "Mn₅Si₃ type", "contact_space_group": "P6_3/mcm", "spin": "none, so any magnetic order is left out", "terminating_element": null, "segregated_element": null, "method": "Periodic cells of alternating semiconductor and contact, each with two interfaces and its own orientation of the contact, which takes the strain. The learned potential PET-MAD chose each cell's endings and arrangement. Our DFT code then relaxed all but the semiconductor's middle in r²SCAN (PAW, 480 eV). A barrier joins r²SCAN's Fermi level to the bulk's HSE06 band edges through the electrostatic potential in that middle, with spin–orbit coupling in the valence edge. It and the interface energy are means of the cell's two interfaces. The interface energy is against the bulk semiconductor and the strained contact, whose strain energy is the learned potential's, at the chemical potentials given, which are in the middle of any range that is left free, and against the pure element for any added atoms. That with no reservoir has each cell at the potentials that favour it least, of those that the two crystals allow. A relaxation has settled once its forces are under 0.12 eV/Å and the next step promises under 0.03 eV, or once they are under 0.35 eV/Å and two steps have gained under 0.03 eV.", "check_against_measurements": {"summary": "The calculated electron barriers were compared with 84 published values, for cleanly laid metals and a few silicides on 16 semiconductors, and their difference between two semiconductors under one contact was 0.42 eV off (root mean square), or 0.38 eV without two partly finished cases. Diamond, SiC, GaN and ZnO were then set aside, as their barriers had been 0.6 to 1.2 eV off in separate checks of changing the contact, and on the other eleven it was 0.30 eV off, against 0.58 eV for predicting none, with barriers that were 0.16 eV too low on average, and nearly 0.4 eV on ZnS, ZnTe and CdTe. The difference between two contacts on one III–V crystal was worse than predicting none, and so was that between two nitrides or other such compounds on Si or Ge. On Ge, counting a later comparison, six of the seven contacts that were calculated under 0.35 eV measure 0.49 to 0.60. The ordered alloys, InAs, GaSb, AlSb, AlP, BP, BAs, BeTe, CdSe, the polar faces of CdS, compound contacts on any of these but Si and Ge, hole barriers, interface energies and the effect of changing the face are unchecked.", "properties": {"electron barrier": {"bar": "missed, with an error in a change of 0.42 eV, against a bar of 0.40 and 1.50 for predicting no change, once two partly finished cases are counted", "least_change_taken_as_resolved": "0.45 eV"}}, "failed": {"a barrier's change between two contacts on one III–V crystal": "an error in a change of 0.22 eV, against a bar of 0.40 and 0.17 for predicting no change", "a barrier's change between two nitrides or other such compounds on Si or Ge": "an error in a change of 0.36 eV, against a bar of 0.40 and 0.26 for predicting no change"}}, "notes": ["with one cell, the barrier is that of the arrangement found, and another search could give a different one", "arsenic's chemical potential is against its layers as r²SCAN relaxed them, which lie much further apart than in grey arsenic", "every interface is clean and at 0 K; the search lets the outer 3 to 4 Å of each crystal mix, which for a reactive metal can take up most or all of the contact, as that may be only 11 Å thick", "the search is short and can miss the lowest arrangement, and the barriers have no image lowering or band bending", "the k-mesh is shifted to leave out the zone's centre, so states at a band's very edge aren't sampled; a negative barrier means that the Fermi level lies in the band, and its size is rough", "VASP supplied the band edges' small steps from the k-mesh to the true extrema, and the spin–orbit shift"], "caution": "Some of these results are doubtful; see the notes after them.", "electron_barrier_eV": 0.92, "hole_barrier_eV": 1.08, "hse06_band_gap_eV": 1.99, "interface_energy_J_per_m2": 0.77, "interface_energy_with_no_reservoir_J_per_m2": 1.66, "values_are": "means over the cells", "cells_without_a_result": 0, "barrier_standard_error_eV": 0.17, "barrier_standard_error_is": "from the difference between a cell's two interfaces", "chemical_potentials_against_the_elements_eV": {"Al": -0.63, "As": -0.63, "Ti": -0.65, "Si": -1.08}, "cells": [{"contact_face": "(11-21)", "contact_strains_percent": [0.4, -1.6], "area_angstrom2": 80.6, "formula": "Al40As46Si24Ti48", "electron_barrier_eV": 0.92, "hole_barrier_eV": 1.08, "interface_energy_J_per_m2": 0.77, "rough_electron_barriers_at_the_semiconductors_upper_and_lower_faces_from_the_field_in_its_middle_eV": [0.75, 1.09], "k_mesh": [4, 4, 1], "largest_force_eV_per_angstrom": 0.058, "relaxation_settled": true, "thickest_mixed_layer_angstrom": 0.1, "contact_atoms": 72, "contact_atoms_over_3.6_angstrom_from_the_semiconductors": 41, "structure_from_the_learned_potential": {"lattice_angstrom": [[4.014, 8.028, 0.0], [-8.028, 4.014, 0.0], [3.32, 2.476, 37.77]], "species": ["Ti", "Ti", "Ti", "Ti", "Ti", "Ti", "Ti", "Si", "Si", "Si", "Ti", "Ti", "Si", "Si", "Ti", "Si", "Ti", "Ti", "Ti", "Ti", "Ti", "Ti", "As", "Ti", "As", "As", "As", "As", "Al", "Al", "Al", "Al", "Al", "As", "As", "As", "As", "As", "Al", "Al", "Al", "Al", "Al", "As", "As", "As", "As", "As", "Al", "Al", "Al", "Al", "Al", "As", "As", "As", "As", "As", "Al", "Al", "Al", "Al", "Al", "As", "As", "As", "As", "As", "Al", "Al", "Al", "Al", "Al", "As", "As", "As", "As", "As", "Al", "Al", "Al", "Al", "Al", "As", "As", "As", "As", "As", "Al", "Al", "Al", "Al", "Al", "As", "As", "As", "As", "As", "Al", "Al", "Al", "Al", "Al", "As", "As", "As", "As", "As", "Ti", "As", "Ti", "Ti", "Ti", "Ti", "Ti", "Ti", "Si", "Si", "Ti", "Ti", "Si", "Ti", "Si", "Si", "Si", "Ti", "Ti", "Ti", "Ti", "Ti", "Ti", "Ti", "Ti", "Si", "Si", "Si", "Ti", "Ti", "Si", "Si", "Si", "Ti", "Ti", "Ti", "Ti", "Ti", "Ti", "Ti", "Ti", "Si", "Si", "Si", "Ti", "Ti", "Si", "Si", "Si", "Ti"], "cartesian_positions_angstrom": [[1.25, 8.407, -15.803], [0.205, 1.37, -15.795], [2.221, 5.286, -15.746], [-4.7, 4.715, -15.734], [-0.852, 6.003, -15.739], [-2.718, 10.34, -15.713], [-3.451, 7.372, -14.862], [-1.071, 8.339, -14.525], [-5.92, 6.682, -14.48], [-2.598, 4.754, -14.238], [-0.083, 3.997, -14.221], [-4.126, 2.674, -14.18], [-1.63, 1.929, -14.102], [0.908, 6.469, -13.984], [3.246, 7.358, -13.983], [-6.371, 4.1, -13.952], [-5.546, 8.646, -12.819], [-2.458, 9.71, -12.812], [-1.356, 6.321, -12.727], [-4.499, 5.28, -12.583], [0.862, 8.633, -12.527], [0.25, 1.631, -12.387], [-3.465, 7.537, -12.027], [-2.109, 3.499, -11.921], [0.268, 4.266, -11.683], [-4.459, 2.723, -11.567], [-4.407, 10.892, -11.43], [-0.014, 7.142, -10.768], [-2.166, 6.039, -10.078], [-6.362, 5.885, -10.092], [-1.252, 1.632, -10.035], [-2.296, 10.157, -9.932], [1.932, 6.096, -9.729], [-1.989, 3.89, -8.78], [-6.005, 7.93, -8.604], [-2.135, 8.062, -8.563], [-6.037, 4.05, -8.453], [2.1, 8.065, -8.285], [-0.015, 4.026, -7.214], [-3.948, 3.962, -7.197], [-0.064, 8.063, -7.118], [-4.082, 8.005, -7.07], [-7.953, 4.025, -6.934], [-0.005, 10.047, -5.687], [-3.998, 5.965, -5.713], [-4.014, 9.994, -5.633], [0.003, 2.085, -5.661], [-0.015, 6.016, -5.732], [2.007, 6.021, -4.257], [-2.007, 2.007, -4.257], [-2.007, 6.021, -4.257], [-2.007, 10.034, -4.257], [-6.021, 6.021, -4.257], [2.007, 8.028, -2.838], [-2.007, 4.014, -2.838], [-2.007, 8.028, -2.838], [-6.021, 4.014, -2.838], [2.007, 4.014, -2.838], [-4.014, 8.028, -1.419], [4.014, 8.028, -1.419], [0.0, 4.014, -1.419], [0.0, 8.028, -1.419], [-4.014, 4.014, -1.419], [-4.014, 10.034, 0.0], [0.0, 2.007, 0.0], [0.0, 6.021, 0.0], [-4.014, 2.007, 0.0], [-4.014, 6.021, 0.0], [-2.007, 6.021, 1.419], [-2.007, 10.034, 1.419], [-6.021, 6.021, 1.419], [2.007, 6.021, 1.419], [-2.007, 2.007, 1.419], [-2.007, 8.028, 2.838], [-6.021, 4.014, 2.838], [2.007, 4.014, 2.838], [2.007, 8.028, 2.838], [-2.007, 4.014, 2.838], [0.0, 4.014, 4.257], [0.0, 8.028, 4.257], [-4.014, 4.014, 4.257], [-4.014, 8.028, 4.257], [0.0, 0.0, 4.257], [-0.057, 6.015, 5.669], [-3.995, 2.005, 5.644], [-4.014, 6.036, 5.711], [-3.998, 10.034, 5.718], [0.025, 1.997, 5.708], [1.944, 5.989, 7.044], [-2.017, 1.958, 7.068], [-1.929, 10.068, 7.1], [-6.002, 6.002, 7.147], [-2.023, 6.127, 7.156], [-2.055, 4.007, 8.425], [1.907, 7.946, 8.464], [1.98, 4.03, 8.578], [-5.888, 4.003, 8.608], [-1.902, 8.159, 8.615], [-4.032, 11.797, 9.712], [-0.12, 3.713, 9.825], [-4.011, 8.247, 9.936], [-3.846, 4.077, 10.092], [0.102, 7.949, 10.246], [-0.465, 1.654, 11.027], [-3.081, 6.346, 11.132], [-4.329, 10.17, 11.624], [-4.122, 2.086, 11.705], [-0.947, 4.676, 11.967], [1.274, 5.691, 12.373], [-5.498, 5.445, 12.557], [2.098, 8.579, 12.752], [-1.207, 7.224, 12.774], [-4.376, 7.704, 12.975], [-3.274, 4.428, 13.039], [-6.332, 3.157, 13.035], [0.532, 2.713, 13.068], [-2.491, 8.91, 14.273], [-1.731, 2.581, 14.292], [-0.081, 9.726, 14.305], [-4.739, 10.384, 14.374], [0.781, 7.149, 14.424], [-0.731, 5.037, 14.512], [1.767, 4.296, 14.574], [0.239, 0.671, 14.818], [-2.94, 6.331, 14.847], [-5.402, 5.655, 15.238], [-2.138, 10.724, 16.016], [-3.049, 3.758, 16.052], [0.017, 3.033, 16.044], [-4.163, 8.346, 16.06], [1.921, 8.68, 16.101], [-1.042, 7.664, 16.134], [1.271, 5.684, 16.753], [-4.501, 10.711, 17.069], [-1.133, 5.114, 17.132], [-5.881, 7.068, 17.476], [-3.381, 6.368, 17.502], [-7.466, 5.01, 17.486], [-4.969, 4.306, 17.636], [-2.408, 8.738, 17.996], [-1.639, 2.316, 17.983], [-0.101, 9.791, 18.227], [2.203, 7.751, 19.003], [-0.731, 6.769, 19.031], [-2.784, 11.101, 19.03], [-2.768, 4.42, 19.048], [0.282, 3.764, 19.065], [-4.821, 8.762, 19.049], [-5.441, 5.731, 19.859], [-3.138, 6.786, 20.099], [0.111, 1.174, 20.088], [-4.59, 3.175, 20.446], [-2.087, 2.489, 20.584], [-2.172, 9.157, 20.6], [0.334, 8.465, 20.604], [-1.048, 4.838, 20.967], [-4.416, 10.417, 20.942], [1.21, 5.84, 21.333]]}, "structure_relaxed_in_r2scan": {"lattice_angstrom": [[4.014, 8.028, 0.0], [-8.028, 4.014, 0.0], [3.305, 2.486, 37.749]], "species": ["Ti", "Ti", "Ti", "Ti", "Ti", "Ti", "Ti", "Si", "Si", "Si", "Ti", "Ti", "Si", "Si", "Ti", "Si", "Ti", "Ti", "Ti", "Ti", "Ti", "Ti", "As", "Ti", "As", "As", "As", "As", "Al", "Al", "Al", "Al", "Al", "As", "As", "As", "As", "As", "Al", "Al", "Al", "Al", "Al", "As", "As", "As", "As", "As", "Al", "Al", "Al", "Al", "Al", "As", "As", "As", "As", "As", "Al", "Al", "Al", "Al", "Al", "As", "As", "As", "As", "As", "Al", "Al", "Al", "Al", "Al", "As", "As", "As", "As", "As", "Al", "Al", "Al", "Al", "Al", "As", "As", "As", "As", "As", "Al", "Al", "Al", "Al", "Al", "As", "As", "As", "As", "As", "Al", "Al", "Al", "Al", "Al", "As", "As", "As", "As", "As", "Ti", "As", "Ti", "Ti", "Ti", "Ti", "Ti", "Ti", "Si", "Si", "Ti", "Ti", "Si", "Ti", "Si", "Si", "Si", "Ti", "Ti", "Ti", "Ti", "Ti", "Ti", "Ti", "Ti", "Si", "Si", "Si", "Ti", "Ti", "Si", "Si", "Si", "Ti", "Ti", "Ti", "Ti", "Ti", "Ti", "Ti", "Ti", "Si", "Si", "Si", "Ti", "Ti", "Si", "Si", "Si", "Ti"], "cartesian_positions_angstrom": [[1.261, 8.434, -15.806], [0.212, 1.397, -15.796], [2.252, 5.294, -15.727], [-4.676, 4.733, -15.712], [-0.864, 6.003, -15.733], [-2.707, 10.345, -15.7], [-3.437, 7.387, -14.838], [-1.045, 8.313, -14.49], [-5.898, 6.674, -14.442], [-2.576, 4.74, -14.219], [-0.058, 4.014, -14.2], [-4.114, 2.679, -14.166], [-1.618, 1.951, -14.101], [0.909, 6.513, -13.991], [3.258, 7.405, -13.986], [-6.364, 4.122, -13.928], [-5.582, 8.707, -12.825], [-2.476, 9.724, -12.811], [-1.351, 6.331, -12.718], [-4.472, 5.284, -12.552], [0.867, 8.631, -12.516], [0.241, 1.618, -12.356], [-3.49, 7.56, -12.045], [-2.112, 3.528, -11.919], [0.269, 4.235, -11.651], [-4.454, 2.711, -11.557], [-4.427, 10.9, -11.424], [-0.021, 7.144, -10.751], [-2.163, 6.006, -10.079], [-6.383, 5.907, -10.059], [-1.273, 1.652, -10.016], [-2.322, 10.147, -9.95], [1.925, 6.072, -9.735], [-1.98, 3.89, -8.75], [-5.998, 7.932, -8.574], [-2.134, 8.061, -8.57], [-6.04, 4.031, -8.457], [2.08, 8.053, -8.295], [-0.011, 4.023, -7.204], [-3.952, 3.958, -7.195], [-0.072, 8.067, -7.114], [-4.068, 8.001, -7.063], [-7.968, 4.022, -6.946], [-0.006, 10.049, -5.677], [-4.0, 5.96, -5.704], [-4.013, 9.996, -5.628], [0.005, 2.077, -5.656], [-0.018, 6.02, -5.724], [2.007, 6.021, -4.257], [-2.007, 2.007, -4.257], [-2.007, 6.021, -4.257], [-2.007, 10.034, -4.257], [-6.021, 6.021, -4.257], [2.007, 8.028, -2.838], [-2.007, 4.014, -2.838], [-2.007, 8.028, -2.838], [-6.021, 4.014, -2.838], [2.007, 4.014, -2.838], [-4.014, 8.028, -1.419], [4.014, 8.028, -1.419], [0.0, 4.014, -1.419], [0.0, 8.028, -1.419], [-4.014, 4.014, -1.419], [-4.014, 10.034, 0.0], [0.0, 2.007, 0.0], [0.0, 6.021, 0.0], [-4.014, 2.007, 0.0], [-4.014, 6.021, 0.0], [-2.007, 6.021, 1.419], [-2.007, 10.034, 1.419], [-6.021, 6.021, 1.419], [2.007, 6.021, 1.419], [-2.007, 2.007, 1.419], [-2.007, 8.028, 2.838], [-6.021, 4.014, 2.838], [2.007, 4.014, 2.838], [2.007, 8.028, 2.838], [-2.007, 4.014, 2.838], [0.0, 4.014, 4.257], [0.0, 8.028, 4.257], [-4.014, 4.014, 4.257], [-4.014, 8.028, 4.257], [0.0, 0.0, 4.257], [-0.064, 6.016, 5.66], [-3.998, 2.005, 5.64], [-4.026, 6.038, 5.7], [-4.001, 10.038, 5.71], [0.023, 1.998, 5.707], [1.939, 5.987, 7.036], [-2.02, 1.956, 7.076], [-1.934, 10.072, 7.101], [-6.006, 6.009, 7.159], [-2.037, 6.114, 7.147], [-2.075, 4.009, 8.425], [1.896, 7.937, 8.462], [1.962, 4.045, 8.579], [-5.87, 4.005, 8.609], [-1.935, 8.152, 8.603], [-4.024, 11.798, 9.708], [-0.137, 3.725, 9.838], [-4.051, 8.251, 9.968], [-3.85, 4.059, 10.145], [0.06, 7.962, 10.225], [-0.505, 1.658, 10.975], [-3.05, 6.37, 11.113], [-4.314, 10.206, 11.646], [-4.137, 2.038, 11.727], [-0.909, 4.714, 11.957], [1.308, 5.688, 12.401], [-5.46, 5.456, 12.509], [2.085, 8.558, 12.729], [-1.185, 7.234, 12.774], [-4.353, 7.72, 12.949], [-3.238, 4.421, 13.014], [-6.299, 3.169, 13.082], [0.534, 2.674, 13.019], [-2.46, 8.893, 14.273], [-1.708, 2.55, 14.293], [-0.066, 9.705, 14.33], [-4.723, 10.364, 14.37], [0.801, 7.141, 14.441], [-0.718, 5.026, 14.505], [1.773, 4.271, 14.546], [0.243, 0.682, 14.807], [-2.93, 6.341, 14.824], [-5.389, 5.638, 15.195], [-2.138, 10.72, 16.025], [-3.058, 3.759, 16.042], [0.045, 3.025, 16.031], [-4.172, 8.327, 16.04], [1.931, 8.656, 16.115], [-1.019, 7.639, 16.142], [1.281, 5.659, 16.746], [-4.502, 10.691, 17.086], [-1.114, 5.093, 17.143], [-5.868, 7.038, 17.487], [-3.363, 6.366, 17.493], [-7.473, 5.005, 17.49], [-4.974, 4.329, 17.602], [-2.406, 8.74, 17.983], [-1.641, 2.326, 17.969], [-0.111, 9.822, 18.22], [2.204, 7.761, 19.001], [-0.73, 6.772, 19.024], [-2.763, 11.11, 19.02], [-2.786, 4.422, 19.041], [0.285, 3.765, 19.055], [-4.821, 8.773, 19.032], [-5.432, 5.723, 19.842], [-3.136, 6.792, 20.1], [0.114, 1.178, 20.092], [-4.579, 3.164, 20.473], [-2.079, 2.507, 20.576], [-2.187, 9.171, 20.597], [0.322, 8.503, 20.575], [-1.048, 4.863, 20.949], [-4.425, 10.44, 20.921], [1.204, 5.868, 21.314]]}}], "notes_on_the_results": {"notes": ["in cell 1 the two interfaces together are rich in the semiconductor's anions, as the search could choose among a face's endings and add atoms; a real contact with fewer to draw on could have another barrier", "the search could add or remove atoms at the chemical potentials given, as if from a reservoir, and the interface energy includes what that gained; had the two crystals been their only source, with pure elements left over, the same cells would give 1.66 J/m², or less if those elements reacted in turn"]}, "run_times": ["structure search with the learned potential PET-MAD (158 atoms): 952 s on 16 vCPUs (AMD EPYC).", "r²SCAN relaxation in our DFT code (158 atoms): 204 s on 16 vCPUs (Intel Xeon).", "r²SCAN single point in our DFT code (158 atoms): 1,465 s on 16 vCPUs (Intel Xeon)."]}